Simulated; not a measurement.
{"formula": "CaVF5", "space_group": "P2_1/c", "property": "electric field gradients and quadrupole couplings", "method": {"name": "r²SCAN+U (U = 1 eV on V)", "program": "dft", "known_error": "In our tests on 74 crystals, none a known magnet or with a U, 83 quadrupole couplings lay typically 10% from the measured ones, but small ones can be far off, and in four salts with nearly degenerate d orbitals Fe's Mössbauer splittings were mostly 1.6 to 3 times too large."}, "notes": ["The gradients are for atoms at rest. Vzz is the tensor's principal value of largest size. A coupling is the size of eQVzz/h, for the isotope's tabulated quadrupole moment Q (Stone, IAEA, INDC(NDS)-0833, 2021). A site's number counts its element's sites in the structure's order.", "The gradients are those of the magnetic state, whose order, uneven filling of the orbitals or slight distortion can give a site a gradient or an asymmetry that the structure's symmetry forbids. Where it makes a site's atoms differ, the largest is given. An NQR line leaves out the hyperfine field of that order, which would split it.", "The remaining notes are on the crystal's structure and ground state.", "In our tests on five chlorides and bromides, the gap in r²SCAN with a U was up to 1.5 eV too narrow. We have tested no fluoride, whose gap may be several eV too narrow.", "r²SCAN+U can choose the wrong magnetic order, or give one to a crystal that really has none."], "caution": "The crystal's structure or ground state is in some doubt; see the notes after the results.", "values": {"sites": {"Ca": {"Vzz_1e21_V_per_m2": -2.04, "asymmetry": 0.51, "isotope": "43Ca", "quadrupole_coupling_size_MHz": 2.01, "highest_NQR_line_MHz": 0.42}, "V": {"Vzz_1e21_V_per_m2": -7.54, "asymmetry": 0.12, "Vzz_axis": "towards a neighbouring F", "isotope": "51V", "quadrupole_coupling_size_MHz": 9.48, "highest_NQR_line_MHz": 2.03}, "F1": {"Vzz_1e21_V_per_m2": 5.19, "asymmetry": 0.37}, "F2": {"Vzz_1e21_V_per_m2": 5.48, "asymmetry": 0.32}, "F3": {"Vzz_1e21_V_per_m2": 7.24, "asymmetry": 0.51}, "F4": {"Vzz_1e21_V_per_m2": 7.92, "asymmetry": 0.56}, "F5": {"Vzz_1e21_V_per_m2": 7.08, "asymmetry": 0.4}}}, "structure": {"cell": {"a": 5.447, "b": 10.133, "c": 7.644, "beta": 110.15}, "sites": [["Ca", "4e", 0.0357, 0.0208, 0.2569], ["V", "4e", 0.3892, 0.2467, 0.5995], ["F", "4e", 0.0984, 0.1219, 0.5562], ["F", "4e", 0.1395, 0.1128, 0.0002], ["F", "4e", 0.3258, 0.6396, 0.3627], ["F", "4e", 0.3553, 0.1934, 0.3403], ["F", "4e", 0.389, 0.6023, 0.803]], "relaxed_in": "r²SCAN+U (U = 1 eV on V)", "starting_structure": "a calculated one from the Alexandria database"}, "ground_state": {"method": "r²SCAN+U", "program": "dft", "energy_above_hull_meV_per_atom": 0, "magnetic_order": "antiferromagnetic"}, "notes_on_the_results": {"notes": ["Among the atoms of V, Vzz lies along 2 different directions.", "By Löwdin's projections, V's d orbitals hold 3.08 electrons, and dxy + dx²−y² − (dxz + dyz)/2 − dz² is −0.72, with z along the axis of Vzz. These counts move charge from anions to cations, so they compare only between sites with like neighbours, and to about 0.03 electron. A positive imbalance makes Vzz more positive, but uneven p orbitals, which aren't counted, often outweigh it.", "The remaining notes are on the crystal's structure and ground state.", "The electrons with a U may settle in several states, and this is the lowest that a search found in this cell."]}, "run_times": {"this_property": ["r²SCAN+U single point with electric field gradients (28 atoms, 108 k-points, spin-polarised): 64 s on 16 vCPUs (AMD EPYC).", "r²SCAN+U single point (28 atoms, 108 k-points, spin-polarised): 92 s on 16 vCPUs (AMD EPYC).", "Together these used 42 vCPU-minutes."]}}